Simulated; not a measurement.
{"formula": "Hf2FePt", "space_group": "P4/mmm", "property": "magnetic moments under pressure", "method": {"name": "r²SCAN, from cells of slightly less and more volume with the shape and atoms relaxed, at 0 K", "program": "dft", "known_error": "In our tests of r²SCAN on three strongly magnetic metals, the net moment's fall with pressure was within 12% of the measured one in two of them, but three times too small in YFe₂, and in 29 crystals whose d ln m/d ln V was 1 or more, another meta-GGA found no magnetic order in half, and typically differed by a factor of two in the rest."}, "notes": ["The values leave out spin–orbit coupling.", "The remaining notes are on the crystal's structure and ground state.", "r²SCAN puts the magnetic metals Cr, Fe and Co too low in energy beside many of their compounds, so one that has been made can seem unstable, most of all where that element is among its competing phases.", "r²SCAN can give a metal moments that are too large, or that the real one lacks, and can choose the wrong order."], "structure": {"cell": {"a": 3.264, "c": 6.405}, "sites": [["Hf", "2g", 0, 0, 0.2379], ["Fe", "1c", 0.5, 0.5, 0], ["Pt", "1d", 0.5, 0.5, 0.5]], "relaxed_in": "r²SCAN", "starting_structure": "a calculated one from the Alexandria database"}, "values": {"log_moment_slope_with_log_volume": 1.99, "hydrostatic_bulk_modulus_GPa": 169}, "ground_state": {"method": "r²SCAN", "program": "dft", "energy_above_hull_meV_per_atom": 86, "magnetic_order": "ferromagnetic"}, "notes_on_the_results": {"notes": ["With 2% less and more volume (steps of 0.02 in ln V), and the shape and atoms relaxed, in the same magnetic order, the pressure changes by +3.53 and −3.24 GPa, which is a bulk modulus of 169 GPa. Each 1% of volume changes a by 0.34% and c by 0.32%.", "The integral of the spin density's size, which is 0.67 μB per atom, changes by −3.92% when squeezed and by +4.05% when stretched, so d ln m/d ln V is 1.99. The net moment changes by −0.011 and +0.012 μB per formula unit."]}, "run_times": {"this_property": ["r²SCAN relaxation in a fixed cell, 5 runs (4 atoms, 3,072 k-points, spin-polarised): from 23 s (2 steps) to 38 s (3 steps) on 16 vCPUs (Intel Xeon), summing to 2.5 min."]}}